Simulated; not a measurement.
{"formula": "CdGa2SiO6", "space_group": "C2/c", "property": "band gap", "method": {"name": "HSE06, without phonons or spin–orbit coupling, but for the values that name the coupling", "program": "dft", "known_error": "In our tests on crystals other than halides to which it gave 4 to 6 eV, HSE06 missed 14 measured band gaps by 0.4 eV on average, nearly always too narrow, and 28 edges of absorption by as much, either way."}, "notes": ["Coordinates of k are in the reciprocal axes of the conventional cell."], "structure": {"cell": {"a": 8.94, "b": 10.718, "c": 5.666, "beta": 115.23}, "sites": [["Cd", "4e", 0, 0.1066, 0.25], ["Ga", "8f", 0.1331, 0.4183, 0.1613], ["Si", "4e", 0, 0.8149, 0.25], ["O", "8f", 0.0945, 0.2559, 0.027], ["O", "8f", 0.1238, 0.4363, 0.4805], ["O", "8f", 0.1248, 0.0889, 0.692]], "relaxed_in": "r²SCAN", "starting_structure": "a calculated one from the Alexandria database"}, "values": {"band_gap_eV": 4.01, "gap_type": "indirect", "valence_top_at": "zone-boundary point k = (0, 1, 0)", "conduction_bottom_at": "Γ", "least_direct_gap_eV": 4.05, "least_direct_gap_at": "Γ", "band_gap_with_spin_orbit_eV": 4.01}, "ground_state": {"method": "r²SCAN", "program": "dft", "energy_above_hull_meV_per_atom": 77, "band_gap_eV": 2.88, "magnetic_order": "none"}, "notes_on_the_results": {"notes": ["Spin–orbit coupling doesn't change the gap in r²SCAN on this structure, and so is taken not to change HSE06's."]}, "run_times": {"this_property": ["HSE06 single point with band energies (20 atoms, 36 k-points, bands at 4 k-points): 32 s on 16 vCPUs (Intel Xeon).", "r²SCAN+SOC single point with band energies (20 atoms, 36 k-points, with a search for the band edges over many further k-points): 19 s on 16 vCPUs (Intel Xeon).", "Together these used 14 vCPU-minutes.", "Of these, the runs added for a study of the band edges with spin–orbit coupling (methods run: r²SCAN+SOC) used 5.1 vCPU-minutes.", "A calculation may also rest on runs that weren't added for it."]}}